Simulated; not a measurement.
{"material": "amorphous SiO₂/largely crystalline HfO₂ with an oxide layer of 75% Gd and 25% Ge", "family": "dipole layers between amorphous silica and largely crystalline hafnia", "design": {"dopant": "Ge", "codopant": "Gd", "share": 75}, "added_cations_1e14_per_cm2": {"Gd": 5.44, "Ge": 1.81}, "method": "Learned potentials made this structure. NEP89 quenched the two films, and PET-MAD relaxed them, and then, with every mass set to 25 u, melted the middle of the stack at 5000 K, held it at 3200 K for 4.5 ps, cooled it to 1400 K in 9 ps and then to 100 K, and relaxed it. r²SCAN in VASP at 420 eV (PAW, Γ point, dipole correction) then relaxed it for up to 12 steps, towards 0.12 eV/Å. Atoms tagged 0 stayed where the potentials put them, and those tagged 2 moved as one body. A threshold shift is the vacuum step of a blank, which is the same stack with a layer of HfO₂, less this stack's. The learned potential is poor for open 4f shells, so it melted Y in place of Gd, and only the DFT relaxation tells the two apart. There Gd is trivalent, with its 4f electrons held in the core, so their levels are left out of the gap. Our DFT code has no PAW file of Eu, Gd or Yb with 4f in the core, so VASP calculated these cells. The undoped ones are our DFT code's.", "check_against_measurements": "This method missed its check: for six elements, differences between mean shifts were 0.32 V off, where 0.25 was allowed and predicting no change gives 0.44. That supports a large change's direction, and not its size. The other quantities are unchecked. Measured with Gd alone, in other stacks: about −0.35 V from a cap of unknown dose, though +0.11 V without the gate's silicon overlayer (Caraveo-Frescas et al., Applied Physics Letters, 2012). No measured shift was compared for Ge.", "limits": "There is no silicon channel, gate metal or fixed charge, and the layer was put at the interface by hand. The potentials have no explicit long-range electrostatics. PET-MAD's energies favour large dipoles more than r²SCAN's do, so it probably exaggerates differences between layers. The slab's free faces can set its gap. The melt's height is fixed by an assumed volume for each oxide, which the added thickness mostly repeats.", "note": "This is one small glass. Its step scatters from glass to glass by 0.6 to 1.2 V, depending on the layer, so only the mean of many is a prediction. A state's shares are of its weight inside VASP's PAW spheres, and another division would give other shares.", "zero_of_the_shifts": "The blank only adds HfO₂ to HfO₂, which should shift nothing, yet its vacuum step lies 0.26 ± 0.05 V from that of the stack with no layer, for an unknown cause. So the zero of these shifts is unsure by about that much, and those from the blank were mostly more negative than the measured ones.", "threshold_shift_of_all_cells_V": {"mean": -0.382, "standard_error": 0.074, "cells": 127, "mean_from_the_stack_with_no_layer": -0.122}, "r2SCAN": {"vacuum_step_hafnia_less_silica_eV": -0.045, "slab_gap_eV": 3.921, "highest_filled_state_shares": {"O": 0.95, "Si": 0.0, "Hf": 0.05, "Ge": 0.0, "Gd": 0.0}, "lowest_empty_state_shares": {"O": 0.37, "Si": 0.02, "Hf": 0.3, "Ge": 0.17, "Gd": 0.14}, "threshold_shift_V": -1.126, "largest_force_left_eV_per_angstrom": 0.162, "dopants": {"Gd": {"effective_coordination_number": 5.44, "oxygen_bond_angstrom": 2.306, "share_of_its_oxygens_on_Si": 0.14, "share_of_its_oxygens_on_Hf": 0.89}, "Ge": {"effective_coordination_number": 3.97, "oxygen_bond_angstrom": 1.774, "share_of_its_oxygens_on_Si": 0.14, "share_of_its_oxygens_on_Hf": 0.57}}, "Si_O_Si_bridges": 45, "oxygens_on_one_Si": 6, "O_O_bonds": 0}, "structure_from_the_learned_potentials": {"cell_angstrom": [10.5, 10.5, 29.0], "elements": "O O O O O Si Si O O O O O O O Si O O Si O O O Si Si Si Si O O Si O O O Si O Si O O O O O O O Si O O O Si O Si O O Si Si O O Si O Si O O Si Si O O O Si O Si O O Si O Si Hf Hf Hf Hf Hf O O O O Hf O O Hf O Hf Hf Hf O O O O Hf O Hf O O O O O O O O O O O O O O O Hf Hf O Hf O Hf O O O Hf O Hf O O O O Hf O Hf O Hf Hf Hf O O O O O O O O O Hf O O O O O Ge Gd Gd O O O O Gd O Gd Gd Ge O O Gd O", "tags": "111011110011111000011110100010110000011011011000010000010010110001100001212121212122212122111222111222212211211212212212111122111111212212212211111111111111111111111", "positions_angstrom": [[3.798, 8.423, 12.367], [2.804, 7.334, 10.191], [2.223, 4.52, 9.958], [6.349, 4.383, 5.689], [6.695, 8.658, 9.559], [3.816, 7.112, 11.43], [2.383, 4.471, 11.547], [5.396, 6.882, 11.323], [3.03, 7.819, 6.041], [0.044, 4.913, 8.419], [10.402, 0.231, 9.977], [8.3, 1.096, 11.128], [7.966, 7.299, 11.531], [6.009, 4.426, 13.627], [2.861, 9.729, 12.118], [4.617, 9.996, 6.21], [5.6, 1.878, 5.695], [1.66, 4.864, 8.476], [2.139, 3.711, 7.443], [1.061, 4.49, 12.452], [0.089, 6.952, 11.798], [6.718, 3.068, 13.268], [2.47, 8.717, 9.342], [7.954, 4.515, 5.953], [6.714, 7.269, 10.519], [3.749, 8.804, 8.39], [10.024, 2.492, 7.375], [2.183, 3.877, 5.822], [6.702, 2.832, 9.786], [4.959, 3.397, 7.768], [1.7, 9.506, 13.169], [7.999, 2.642, 10.727], [3.728, 3.622, 5.392], [8.817, 10.15, 6.089], [9.662, 0.844, 5.358], [1.021, 2.878, 5.227], [1.15, 9.013, 8.388], [7.893, 3.391, 12.16], [6.688, 6.317, 9.195], [2.187, 6.271, 7.88], [3.353, 5.686, 12.101], [4.23, 1.962, 11.728], [5.723, 0.973, 8.168], [9.562, 8.31, 9.736], [2.439, 9.802, 10.547], [6.803, 7.678, 8.24], [1.872, 5.429, 5.414], [10.202, 9.527, 8.872], [5.679, 7.827, 7.071], [3.62, 0.622, 12.379], [5.149, 3.364, 6.141], [10.038, 2.383, 5.747], [9.385, 9.998, 7.59], [8.171, 4.303, 7.568], [5.798, 0.552, 6.586], [4.302, 2.051, 10.108], [9.48, 3.697, 8.317], [8.848, 3.365, 5.207], [9.534, 9.414, 12.118], [4.233, 8.568, 6.876], [9.45, 7.95, 11.315], [9.222, 3.213, 9.833], [7.244, 10.468, 6.206], [8.555, 5.945, 5.436], [9.135, 7.288, 6.156], [3.096, 3.102, 12.132], [5.415, 2.35, 8.948], [8.223, 7.359, 7.515], [0.26, 7.228, 6.334], [1.817, 6.752, 6.369], [8.934, 8.699, 5.354], [9.743, 0.432, 11.46], [0.584, 1.457, 23.357], [5.686, 6.115, 17.481], [3.179, 3.208, 22.272], [0.502, 6.232, 13.642], [8.427, 6.707, 22.249], [8.047, 1.282, 17.144], [2.063, 4.956, 21.976], [5.404, 4.386, 16.285], [7.308, 4.958, 21.964], [4.27, 1.507, 19.616], [4.55, 3.212, 23.745], [6.992, 10.202, 23.782], [5.844, 1.456, 23.368], [0.382, 0.105, 18.495], [3.18, 6.709, 22.269], [0.33, 4.896, 16.929], [8.425, 10.207, 22.248], [1.736, 3.205, 23.793], [2.248, 6.733, 14.366], [6.879, 6.663, 16.047], [0.931, 1.062, 15.366], [5.844, 4.957, 23.365], [9.794, 3.207, 23.724], [0.589, 4.955, 23.359], [3.112, 3.128, 20.151], [9.377, 3.72, 17.733], [4.024, 5.019, 18.247], [4.589, 1.464, 21.787], [4.59, 8.458, 21.785], [6.993, 6.707, 23.78], [1.735, 6.708, 23.786], [3.017, 3.645, 15.15], [7.309, 8.457, 21.961], [9.836, 1.461, 21.767], [7.147, 5.085, 18.444], [8.525, 3.148, 20.136], [9.837, 8.461, 21.769], [3.479, 9.838, 16.017], [3.088, 1.461, 17.876], [5.846, 8.455, 23.364], [2.598, 7.844, 16.056], [6.992, 3.208, 23.782], [0.588, 8.458, 23.356], [3.015, 6.805, 20.089], [3.178, 10.21, 22.268], [4.548, 10.21, 23.74], [9.581, 6.462, 17.203], [1.734, 10.208, 23.789], [3.898, 8.543, 19.494], [8.537, 6.864, 20.09], [8.94, 4.92, 19.411], [5.702, 7.683, 18.934], [9.795, 6.708, 23.723], [4.548, 6.709, 23.745], [5.156, 1.736, 16.182], [7.505, 8.468, 19.533], [5.086, 10.222, 18.43], [0.119, 9.898, 14.257], [2.455, 8.752, 18.104], [3.808, 3.272, 17.024], [8.426, 3.208, 22.249], [1.697, 0.19, 17.094], [2.061, 1.46, 21.974], [9.837, 4.956, 21.771], [0.454, 5.502, 19.238], [2.064, 8.461, 21.976], [4.587, 4.962, 21.786], [3.288, 10.265, 20.221], [9.792, 10.213, 23.722], [7.308, 1.457, 21.97], [8.07, 10.253, 20.152], [2.447, 4.907, 19.442], [1.862, 3.808, 17.722], [8.666, 8.727, 18.017], [5.645, 2.119, 12.46], [1.636, 6.514, 17.147], [4.313, 6.927, 16.12], [4.939, 0.079, 16.686], [1.269, 2.798, 14.01], [4.342, 5.333, 14.52], [7.372, 2.234, 14.576], [0.826, 9.076, 16.043], [5.467, 2.634, 18.584], [9.939, 7.756, 14.322], [0.274, 7.781, 18.507], [0.169, 4.595, 14.918], [7.066, 3.261, 17.18], [8.427, 7.972, 15.961], [7.534, 0.723, 15.561], [8.725, 10.164, 14.882], [0.033, 1.145, 12.696], [9.235, 1.274, 19.17], [6.366, 9.901, 15.824]]}, "structure_after_r2SCAN": {"cell_angstrom": [10.5, 10.5, 29.0], "elements": "O O O O O Si Si O O O O O O O Si O O Si O O O Si Si Si Si O O Si O O O Si O Si O O O O O O O Si O O O Si O Si O O Si Si O O Si O Si O O Si Si O O O Si O Si O O Si O Si Hf Hf Hf Hf Hf O O O O Hf O O Hf O Hf Hf Hf O O O O Hf O Hf O O O O O O O O O O O O O O O Hf Hf O Hf O Hf O O O Hf O Hf O O O O Hf O Hf O Hf Hf Hf O O O O O O O O O Hf O O O O O Ge Gd Gd O O O O Gd O Gd Gd Ge O O Gd O", "tags": "111011110011111000011110100010110000011011011000010000010010110001100001212121212122212122111222111222212211211212212212111122111111212212212211111111111111111111111", "positions_angstrom": [[3.467, 8.396, 12.486], [2.726, 7.345, 10.166], [2.195, 4.546, 9.954], [6.349, 4.383, 5.689], [6.649, 8.703, 9.518], [3.648, 7.161, 11.467], [2.239, 4.509, 11.557], [5.245, 7.108, 11.349], [3.03, 7.819, 6.041], [0.044, 4.913, 8.419], [10.344, 0.276, 9.924], [8.11, 1.134, 10.941], [7.836, 7.368, 11.525], [5.813, 4.618, 13.523], [2.619, 9.767, 12.195], [4.617, 9.996, 6.21], [5.6, 1.878, 5.695], [1.66, 4.864, 8.476], [2.139, 3.711, 7.443], [0.867, 4.628, 12.367], [-0.011, 7.066, 11.678], [6.467, 3.22, 13.22], [2.458, 8.742, 9.347], [7.954, 4.515, 5.953], [6.578, 7.354, 10.525], [3.749, 8.804, 8.39], [10.024, 2.492, 7.375], [2.183, 3.877, 5.822], [6.563, 2.941, 9.784], [4.959, 3.397, 7.768], [1.391, 9.704, 13.199], [7.861, 2.719, 10.699], [3.728, 3.622, 5.392], [8.817, 10.15, 6.089], [9.662, 0.844, 5.358], [1.021, 2.878, 5.227], [1.15, 9.013, 8.388], [7.73, 3.41, 12.158], [6.605, 6.352, 9.233], [2.187, 6.271, 7.88], [3.261, 5.698, 12.087], [4.024, 1.975, 11.693], [5.723, 0.973, 8.168], [9.456, 8.359, 9.689], [2.332, 9.789, 10.577], [6.803, 7.678, 8.24], [1.872, 5.429, 5.414], [10.202, 9.527, 8.872], [5.679, 7.827, 7.071], [3.502, 0.607, 12.365], [5.149, 3.364, 6.141], [10.038, 2.383, 5.747], [9.385, 9.998, 7.59], [8.171, 4.303, 7.568], [5.798, 0.552, 6.586], [4.178, 2.007, 10.065], [9.48, 3.697, 8.317], [8.848, 3.365, 5.207], [9.319, 9.524, 12.012], [4.233, 8.568, 6.876], [9.305, 8.033, 11.271], [9.13, 3.261, 9.831], [7.244, 10.468, 6.206], [8.555, 5.945, 5.436], [9.135, 7.288, 6.156], [2.852, 3.077, 12.058], [5.331, 2.337, 8.956], [8.223, 7.359, 7.515], [0.26, 7.228, 6.334], [1.817, 6.752, 6.369], [8.934, 8.699, 5.354], [9.558, 0.526, 11.327], [-0.538, 1.79, 23.105], [4.998, 6.358, 17.39], [2.056, 3.541, 22.02], [0.093, 6.318, 13.537], [7.305, 7.041, 21.997], [7.485, 1.434, 17.095], [0.94, 5.289, 21.724], [4.817, 4.585, 16.253], [6.185, 5.292, 21.712], [3.292, 1.812, 19.437], [3.427, 3.545, 23.494], [5.869, 10.535, 23.53], [4.721, 1.789, 23.116], [-0.369, 0.167, 18.327], [2.057, 7.042, 22.017], [-0.435, 5.118, 16.77], [7.303, 10.54, 21.996], [0.614, 3.538, 23.541], [1.775, 6.888, 14.239], [5.997, 6.813, 15.662], [0.315, 1.184, 15.256], [4.722, 5.29, 23.114], [8.671, 3.54, 23.472], [-0.534, 5.288, 23.107], [2.106, 3.442, 19.915], [8.727, 3.938, 17.692], [3.351, 5.321, 18.106], [3.466, 1.797, 21.535], [3.467, 8.791, 21.533], [5.87, 7.041, 23.528], [0.612, 7.041, 23.534], [2.572, 3.922, 14.951], [6.186, 8.79, 21.709], [8.714, 1.794, 21.515], [6.515, 5.413, 18.232], [7.49, 3.454, 19.884], [8.714, 8.794, 21.517], [2.825, 10.065, 15.866], [2.255, 1.783, 17.653], [4.723, 8.788, 23.112], [1.945, 8.03, 15.911], [5.87, 3.542, 23.53], [-0.534, 8.792, 23.104], [2.085, 7.163, 19.864], [2.055, 10.544, 22.016], [3.426, 10.544, 23.488], [8.866, 6.699, 16.859], [0.611, 10.541, 23.538], [3.112, 8.848, 19.348], [7.603, 7.157, 19.878], [8.197, 5.224, 19.327], [4.906, 7.947, 18.781], [8.672, 7.042, 23.471], [3.426, 7.042, 23.493], [4.483, 1.986, 16.116], [6.699, 8.802, 19.238], [4.298, 10.492, 18.31], [-0.371, 10.023, 14.112], [1.743, 8.998, 17.896], [3.13, 3.556, 16.846], [7.303, 3.541, 21.997], [1.027, 0.344, 16.986], [0.938, 1.793, 21.722], [8.714, 5.289, 21.519], [-0.346, 5.793, 19.027], [0.941, 8.794, 21.724], [3.464, 5.295, 21.534], [2.314, 10.561, 19.971], [8.67, 10.546, 23.47], [6.185, 1.79, 21.719], [7.206, 10.582, 19.895], [1.677, 5.267, 19.149], [1.187, 4.134, 17.46], [7.803, 8.897, 17.689], [5.424, 2.256, 12.403], [0.938, 6.722, 17.005], [3.645, 7.217, 16.134], [4.293, 0.305, 16.531], [0.84, 2.947, 13.971], [4.186, 5.679, 14.455], [6.961, 2.409, 14.58], [0.16, 9.217, 15.913], [4.577, 2.925, 18.535], [9.46, 7.856, 14.077], [-0.475, 8.114, 18.214], [-0.379, 4.719, 14.768], [6.353, 3.377, 17.304], [7.691, 8.059, 15.601], [7.075, 0.872, 15.498], [8.198, 10.306, 14.694], [-0.256, 1.282, 12.573], [8.626, 1.568, 19.133], [5.768, 10.158, 15.701]]}, "run_times": ["melt and quench of 2 cells with the learned potential PET-MAD, 64 runs (165 atoms): 3,140 to 6,475 s each on 4 vCPUs (AMD EPYC, Intel Xeon).", "r²SCAN relaxation in VASP, 128 runs (165 atoms): 1,196 to 7,557 s each on 16 vCPUs (AMD EPYC, Intel Xeon).", "HSE06 single point in VASP, 4 runs (165 atoms): 1,632 to 2,377 s each on 16 vCPUs (AMD EPYC)."]}